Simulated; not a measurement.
{"formula": "Ni3Al", "space_group": "Pm-3m", "property": "core-level shift in X-ray photoemission", "of": {"line": "Ni 2p", "reference": "NiAl, in space group 221"}, "method": {"name": "r²SCAN without spin–orbit coupling, with a core electron lifted to the Fermi level on one atom in a supercell of 64 atoms, and the valence electrons relaxed (ΔSCF). Our own script subtracts the reference crystal's result", "program": "VASP 6.6.1", "known_error": "Our only tests on magnets were ten lines of Fe, Co, Ni, NiO, Co₃Sn₂S₂, CuBi₂O₄ and VN (to which r²SCAN gives moments), of which divalent Cu's lay 1.5 eV below the measured one, and the others from 0.7 below to 0.4 above, while in ionic oxides without moments most lines were about 1 eV too high."}, "notes": ["A positive shift is a higher binding energy than the reference's. The initial-state part is from the level's depth in the ground state, and the screening part is positive where the hole is screened less well than in the reference. Satellites, vibrations and surfaces are left out.", "The level's depth is from the crystal's own cell, and the screening part from two runs of the supercell with the same settings, with the hole and without. There the hole's atom is a species of its own, and the others may have softer PAW files.", "The reference was calculated at its measured structure.", "The remaining notes are on the crystal's structure and ground state.", "r²SCAN can give a metal moments that are too large, or that the real one lacks, and can choose the wrong order."], "caution": "Some of these results are doubtful; see the notes after them.", "structure": {"cell": {"a": 3.526}, "sites": [["Ni", "3c", 0, 0.5, 0.5], ["Al", "1a", 0, 0, 0]], "relaxed_in": "r²SCAN", "starting_structure": "a calculated one from the Materials Project"}, "values": {"binding_energy_from_the_fermi_level_eV": 852.34, "binding_energy_shift_eV": -0.46, "initial_state_part_eV": -0.13, "screening_part_eV": -0.33, "counted_from": "the Fermi level", "reference_counted_from": "the Fermi level"}, "ground_state": {"method": "r²SCAN", "program": "our DFT code", "energy_above_hull_meV_per_atom": 0, "magnetic_order": "ferromagnetic"}, "notes_on_the_results": {"notes": ["The spins were started in the crystal's ferromagnetic order. The reference, NiAl, is calculated with no moments allowed, so any shift includes what the moments themselves do. The calculated moment on Ni, if it is real, would split the line into a multiplet. That is left out, since the level is averaged over both spins, so a spectrum's tallest peak may lie elsewhere. The hole changes its atom's valence moment from 0.4 to 0.0 μB. A real line then has satellites, and this is the energy of its best screened part."]}, "run_times": {"this_property": ["VASP, r²SCAN ground state with its core levels, 2 runs: 33 s (2 atoms, 8,788 k-points) and 66 s (4 atoms, 4,394 k-points, spin-polarised) on 16 vCPUs (Intel Xeon).", "VASP, r²SCAN ΔSCF core-level binding energy from a ground state and a core-hole run, 2 runs (4×4×4 k-mesh): 3.7 min (32 atoms) and 56 min (64 atoms, spin-polarised) on 16 vCPUs (AMD EPYC).", "Together these used 16 vCPU-hours.", "Its runs, timed or not, include those on its reference."]}}